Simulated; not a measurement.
{"title": "A matched pair for the selective deposition of Si: SiHCl₃, with no inhibitor, on bare Si and on SiO₂", "precursor": "SiHCl₃ [trichlorosilane]", "series": ["Selective deposition: SiHCl₃ [trichlorosilane], with no inhibitor, on two surfaces. The first is each member in turn, and the second is amorphous SiO₂ with 4.1 OH per nm²", "Selective deposition: each precursor, with no inhibitor, on two surfaces. The first is bare Si(100), with buckled dimers (p(2×2)), and the second is amorphous SiO₂ with 4.1 OH per nm²", "Selective deposition: SiHCl₃ [trichlorosilane], with no inhibitor, on two surfaces. The first is bare Si(100), with buckled dimers (p(2×2)), and the second is each member in turn"], "method": "Plane-wave PAW DFT, on periodic slabs. Learned potentials quenched any glass and proposed the poses and paths, and r²SCAN+rVV10 refined the lowest, so it gives the structures, bond lengths and charges. The other functionals' energies are single points on those structures, with hybrids only where the slab has a gap. A lower pose or path may exist, and only a few sorts of first reaction were searched.", "known_errors": "Such calculations failed our test of whether they predict a measured selectivity. A kinetic rule, which we fixed beforehand, turned their energies into a call of growth on one surface, on the other, or with no selectivity. It was right for 22 of 50 published cases (44%), where always saying “no selectivity” is right for 25. Of the 25 selective cases it got 6 and had 3 backwards, and it called 9 of the other 25 selective. Where all the functionals agreed it was right for 19 of 38. On 24 further cases it got 11, as does that same guess. This tests the slabs, the energies and that rule together, and says nothing of any one energy's accuracy. The simpler comparisons of rates that are given here weren't tested themselves, and neither they nor the methods' agreement should be read as a forecast of whether or where a film grows. Each surface is one small, ideal patch, which is taken to stay as it is. A rate is that of the most reactive site that was found, however scarce, so a face with few such sites can seem as reactive as one with many. Steps, grain boundaries, dirt, later reactions, the precursor's decomposition in the gas and the growth of nuclei are left out, so a ratio of first steps' rates isn't a film's selectivity. This method's transition states missed our check against measurements: r²SCAN+rVV10 put 18 of 19, mostly of small molecules on silicon and metals, lower against the gas than experiments do, and was off by 0.38 eV on average (76% of their mean size, or 3.7 decades in a rate at 250 °C), and rev-vdW-DF2 by 0.30 eV (59%). A second check judged r²SCAN+rVV10's mean errors by pass marks that we fixed beforehand. Its measurements are mostly of small molecules, and its desorptions mostly of weakly bound ones, near 200 K. The 55 free-energy barriers to desorption from metals were 22% off, mostly too high, which passes, but is no better than guessing one value for all (rev-vdW-DF2 was 30% off, mostly too low, and misses). Without Au and Ag r²SCAN+rVV10's error is 32%, which would miss. The 31 on bare oxides and graphite were 18% off, which passes (rev-vdW-DF2 was 29% off, and misses). The 20 prefactors of desorption were 1.5 decades off, mostly too high, which only just passes, but is no better than guessing one value for all. The 16 free-energy barriers to a first reaction on metals were 26% off, mostly too low, which misses (rev-vdW-DF2 was 26% off, mostly too low, and misses). The 14 free-energy barriers to a layer's decomposition on metals were 51% off, mostly too high, which misses, and is no better than guessing one value for all (rev-vdW-DF2 was 50% off, and misses). The worst was four times too high, in a perfect layer that left its fragments no free site, and 3 more layers gave no value. The 10 chances that a precursor reacts at a collision were 4.2 decades off, too high in 8, which misses, and is no better than guessing one value for all (rev-vdW-DF2 was 4.0 decades off, too high in 8, and misses). About half of those references are our estimates from the dose that saturates a face, whereas the calculation is for its best site. The 12 chances that H₂ or CH₄ reacts at a collision with a metal were 1.6 decades off, too high in 12, which passes (rev-vdW-DF2 was 1.0 decades off, too high in 10, and passes). The 43 full layers' densities were 27% off, which misses. On metals the outcome was right for 42 of 43 molecules that react on heating, and 18 of 27 that leave whole, which misses. Another 5 of its slowest cases hadn't ended. No rate was checked for a precursor of Mo, Ru or Hf, on a native oxide, or for any precursor on a layer. The SiO₂ slab isn't in its lowest form. The values here count from the slab as it was prepared, unless they say otherwise.", "definitions": "Energies are electronic ones, in eV, with no zero-point term. A binding energy, a top and a reaction energy count from the surface and the molecule apart, and are negative where they lie lower. A reaction's top is its highest saddle, or what stands in for one, and its products may lie higher still. Its barrier is that top above the whole molecule's bound state, as it's given. No barrier was searched between that state and the gas or a path's start, so the desorption barrier is taken as the binding's size. A reaction's values are those of the site where its path was followed, and its product may lie lower at another. A table of the fastest reaction's rates takes each method's own fastest at each temperature. A star marks what is bound to the surface, and ·H a molecule or ligand that has taken up a hydrogen.", "rates": {"about": "Rates are by transition-state theory, from each named method's energies on r²SCAN+rVV10's structures, with a value for each temperature. The spread is the range of the methods' logarithms. rev-vdW-DF2 and optB88-vdW are close kin, so their agreement shows little. Gases are ideal, with their translation, rigid rotation, symmetry number and spin. Calculated vibrations are r²SCAN+rVV10's harmonic ones, of the whole molecule and of the surface's light atoms that it engages. A small imaginary one counts as real, and any under 50 cm⁻¹ is raised to that. Estimated vibrations come from a rule of ours, which turns a gas's rigid motions into soft vibrations and is fitted to calculated ones, so their prefactors are only typical ones. On 919 calculated states, most of them outside that fit, it misses the free energy's thermal part by 12% on average (about 13-fold in a rate at 280 °C), and by far more with bulky ligands, so it's shifted to match a like calculated state where there is one. Every site is taken to cover 0.2 nm², to match the calculated one, to ignore its neighbours and to trap each molecule that strikes it while it's empty. Desorption follows from that by detailed balance. “At once” marks a constant over kT/h, about 10¹³ s⁻¹, where this theory fails and no spread is given. A reaction's rate is how fast an unreacted site is converted for good, if that were its only reaction. A product can fall back until its by-product leaves, or until a further step uses it up, which is assumed to take a second. Only the time that a site spends unreacted is counted, so a rate can exceed that step's. The rate includes the wait for a molecule, so it can't exceed the collisions, and methods that all reach that limit may still differ on the barrier. Tunnelling, other conformers and a weakly bound molecule's free gliding are left out, so the spread isn't the whole error. These are single steps on an ideal face, and not rates of growth.", "celsius": [400, 500, 600], "pressures_Pa": {"precursor": 10}}, "surfaces": {"bare Si": {"is": "bare Si(100), with buckled dimers (p(2×2))", "note": "The p(2×2) buckling stands in for the real face's closely related c(4×2).", "slab's_band_edges_from_the_vacuum_eV": {"r²SCAN+rVV10": {"highest_filled": -5.35, "lowest_empty": -4.9}, "HSE06-D3(BJ)": {"highest_filled": -5.51, "lowest_empty": -4.7}}}, "SiO₂": {"is": "amorphous SiO₂ with 4.1 OH per nm²", "note": "This is one patch of 1.5 nm² of one glass, whose sites differ from each other and from other patches'. It has strained small rings, and hollows about 5 Å deep.", "slab's_band_edges_from_the_vacuum_eV": {"r²SCAN+rVV10": {"highest_filled": -8.15, "lowest_empty": -1.93}, "HSE06-D3(BJ)": {"highest_filled": -9.09, "lowest_empty": -1.75}}}}, "precursor_on_the_clean_surfaces": {"bare Si": {"cell": "1.18 nm², 72 atoms before the gas, 2×2 k-points and 510 eV", "doubts": ["Scissions were searched for within a row of dimers. One across the trough between two rows is given only if a pose fell that way, and its top might be lower, as one molecule's was by 0.25 eV."], "whole_molecule": {"held_by": "no bond or hydrogen bond, going by distances", "shortest_distances_Å": {"its Cl to the face's Si": 3.05}, "binding_energy_eV": {"r²SCAN+rVV10": -0.42, "rev-vdW-DF2": -0.43, "optB88-vdW": -0.54, "HSE06-D3(BJ)": -0.61, "spread": "0.19 eV (45%)"}, "vibrations": "calculated", "desorption": {"log10_rate_constant_per_second": {"r²SCAN+rVV10": ["at once", "at once", "at once"], "rev-vdW-DF2": ["at once", "at once", "at once"], "optB88-vdW": [12.6, 13.0, 13.2], "HSE06-D3(BJ)": [12.0, 12.5, 12.8]}}}, "fastest_reaction_by_r²SCAN+rVV10_at_500_C": {"equation": "SiHCl₃ → SiHCl₂* + Cl* (one of its paths)", "sort": "scission of its Si–Cl bond", "lengths_at_its_top_Å": {"Si–Cl, parting": 2.16, "Si–Si, forming": 3.04, "Cl–Si, forming": 2.39}, "barrier_eV": {"r²SCAN+rVV10": 0.16, "rev-vdW-DF2": 0.2, "optB88-vdW": 0.24, "HSE06-D3(BJ)": 0.17, "spread": "0.08 eV (50%)"}, "top_eV": {"r²SCAN+rVV10": -0.26, "rev-vdW-DF2": -0.24, "optB88-vdW": -0.3, "HSE06-D3(BJ)": -0.44, "spread": "0.20 eV (77%)"}, "reaction_energy_eV": {"r²SCAN+rVV10": -2.45, "rev-vdW-DF2": -2.3, "optB88-vdW": -2.45, "HSE06-D3(BJ)": -2.66, "spread": "0.36 eV (15%)"}, "vibrations": "calculated", "log10_prefactor_per_second_at_500_C": 11.8}, "log10_rate_of_the_fastest_reaction_per_site_per_second": {"r²SCAN+rVV10": [1.4, 1.3, 1.0], "rev-vdW-DF2": [1.2, 1.1, 0.4], "optB88-vdW": [1.7, 1.5, 1.1], "HSE06-D3(BJ)": [2.8, 2.5, 2.1], "spread": [1.6, 1.4, 1.7]}, "other_reactions": [{"equation": "SiHCl₃ → SiHCl₂* + Cl* (one of its paths)", "r²SCAN+rVV10": {"top_eV": -0.18, "reaction_energy_eV": -2.43}}]}, "SiO₂": {"cell": "1.45 nm², 101 atoms before the gas, 1×1 k-points and 540 eV", "whole_molecule": {"held_by": "1 hydrogen bond between its Cl and the face's H", "shortest_distances_Å": {"its Cl to the face's H": 2.56}, "bader_charge_of_the_bound_molecule_e": 0.02, "binding_energy_eV": {"r²SCAN+rVV10": -0.62, "rev-vdW-DF2": -0.58, "optB88-vdW": -0.82, "HSE06-D3(BJ)": -0.78, "ωB97M-V": -0.68, "spread": "0.24 eV (39%)"}, "vibrations": "calculated", "desorption": {"log10_prefactor_per_second_at_500_C": 15.6, "log10_rate_constant_per_second": {"r²SCAN+rVV10": [12.1, 12.6, 12.9], "rev-vdW-DF2": [12.5, 12.9, 13.2], "optB88-vdW": [10.7, 11.3, 11.8], "HSE06-D3(BJ)": [11.0, 11.6, 12.0], "ωB97M-V": [11.7, 12.2, 12.6], "spread": [1.8, 1.6, 1.4]}}}, "fastest_reaction_by_r²SCAN+rVV10_at_500_C": {"equation": "O–H* + SiHCl₃ → O–SiHCl₂* + HCl", "doubts": ["Some of these results are doubtful; see the notes after them."], "sort": "exchange of its Cl with the face's O–H", "lengths_at_its_top_Å": {"O–Si, forming": 1.9}, "barrier_eV": {"r²SCAN+rVV10": 0.83, "rev-vdW-DF2": 0.89, "optB88-vdW": 0.99, "HSE06-D3(BJ)": 0.97, "ωB97M-V": 0.92, "spread": "0.16 eV (19%)"}, "top_eV": {"r²SCAN+rVV10": 0.21, "rev-vdW-DF2": 0.31, "optB88-vdW": 0.17, "HSE06-D3(BJ)": 0.19, "ωB97M-V": 0.24, "spread": "0.14 eV (67%)"}, "reaction_energy_with_the_by_product_in_the_gas_eV": {"r²SCAN+rVV10": -0.29, "rev-vdW-DF2": -0.24, "optB88-vdW": -0.37, "HSE06-D3(BJ)": -0.36, "ωB97M-V": -0.34, "spread": "0.13 eV (45%)"}, "desorption_barrier_of_the_by_product_eV": {"r²SCAN+rVV10": 0.44, "rev-vdW-DF2": 0.36, "optB88-vdW": 0.41, "HSE06-D3(BJ)": 0.39, "ωB97M-V": 0.37, "spread": "0.08 eV (18%)"}, "vibrations": "calculated", "log10_prefactor_per_second_at_500_C": 10.3, "notes_on_the_results": {"doubts": ["Its top is that of an earlier step, on the one way that DFT traced back from its path's start, and another way might be lower."]}}, "log10_rate_of_the_fastest_reaction_per_site_per_second": {"r²SCAN+rVV10": [-3.0, -2.7, -2.6], "rev-vdW-DF2": [-3.7, -3.4, -3.2], "optB88-vdW": [-2.7, -2.5, -2.4], "HSE06-D3(BJ)": [-2.8, -2.6, -2.5], "ωB97M-V": [-3.2, -2.9, -2.8], "spread": [1.0, 0.9, 0.8]}, "other_reactions": [{"equation": "O–H* + SiHCl₃ → O–SiCl₃* + H₂", "r²SCAN+rVV10": {"top_eV": 0.58, "reaction_energy_with_the_by_product_in_the_gas_eV": -1.16}}]}}, "comparison": {"about": "These are calculated steps on ideal slabs, and no forecast of whether or where a film grows, even where the methods agree. A rule that we built on such steps called 22 of 50 published cases of selective deposition rightly (44%), where always saying “no selectivity” gets 25. What follows comes from the same states as the rates above. The precursor's uptake is how often an empty site gains it for at least a second. Where the bound molecule stays that long, every collision is assumed to count, less any that a calculated saddle before that state turns back. Otherwise it's the collisions times the chance of its likeliest reaction that leaves its central atom there. It has a range where a product can fall back or carry that atom off, or where the whole molecule, if it ignored its neighbours, would fill most sites but leaves within a second, as the further step that uses that state up takes a second or no time. Where r²SCAN+rVV10 has a by-product leave within that second, its calculated exit is the further step, and gives no range.", "log10_of_the_precursor's_uptake_on_bare Si_over_that_on_SiO₂": {"r²SCAN+rVV10": [4.4, 4.0, 3.6], "rev-vdW-DF2": [5.0, 4.5, 3.6], "optB88-vdW": [4.4, 4.0, 3.4], "HSE06-D3(BJ)": [5.6, 5.1, 4.6], "spread": [1.2, 1.1, 1.2]}, "at_500_C": "By r²SCAN+rVV10, on bare Si the precursor is taken up by reacting (SiHCl₃ → SiHCl₂* + Cl* (one of its paths)), at about 10^1 s⁻¹. On SiO₂ the precursor is taken up by reacting (O–H* + SiHCl₃ → O–SiHCl₂* + HCl), at about 10^-3 s⁻¹. On SiO₂ that reaction may have an easier way than the one that is given, so the rate may be too low. Its calculated uptake is at least tenfold faster on bare Si by all 4 methods."}, "run_times": {"about": "Measured hours of all the calculations that this pair draws on, most of which other records share. A card is a GPU.", "programs": ["dft", "dft", "PET-MAD-S 1.6.0", "simple-dftd3 1.7"], "r²SCAN+rVV10": {"core_hours": 115.59}, "rev-vdW-DF2": {"core_hours": 6.81}, "optB88-vdW": {"core_hours": 6.59}, "HSE06-D3(BJ)": {"core_hours": 27.01}, "ωB97M-V": {"core_hours": 36.23, "card_hours": 0.01}, "searches, and other runs": {"core_hours": 79.37, "card_hours": 0.1}}}